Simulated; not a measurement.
{"formula": "Zn3BeS4", "space_group": "P-43m", "property": "surface energy and band edges", "of": {"face": "(3 3 1)", "terminations": ["S, with S (out of 3 S) at 0.21 Å, 2 Zn (out of Zn3Be) at 0.42 Å and S at 1.21 Å beneath it as cut", "ZnBe (out of Zn3Be), with 2 S (out of 3 S) at 0.28 Å and Zn3Be at 1.21 Å beneath it as cut"]}, "method": {"name": "r²SCAN on a slab", "program": "dft"}, "notes": ["The cut isn't flat, but goes round some atoms.", "The cut breaks 7.5 Zn–S (2.32 Å) and 2.5 Be–S (2.15 Å) bonds per nm², for the two new faces together.", "The slab's two sides differ, so its energy and stress are their means, and any pair of numbers is in the order of the terminations.", "The slab is bare and stoichiometric. A learned potential (PET-OMat) chose its cut.", "The remaining notes are on the crystal's structure and ground state.", "The gap in r²SCAN is typically 20 to 30% too narrow, by our tests."], "caution": "Some of these results are doubtful; see the notes after them.", "values": {"mean_surface_energy_J_per_m2": null, "ionisation_energy_eV": null, "electron_affinity_eV": null}, "structure": {"cell": {"a": 5.26}, "sites": [["Zn", "3c", 0, 0.5, 0.5], ["Be", "1a", 0, 0, 0], ["S", "4e", 0.2356, 0.2356, 0.2356]], "relaxed_in": "r²SCAN", "starting_structure": "a calculated one from the Alexandria database", "slab": {"atoms": 112, "thickness_A": 16.9, "surface_cell": {"a": 7.44, "b": 16.63, "gamma": 77.1}}}, "ground_state": {"method": "r²SCAN", "program": "dft", "energy_above_hull_meV_per_atom": 20, "magnetic_order": "none"}, "notes_on_the_results": {"notes": ["As cut, the slab has an electric field inside, from a polar cut or from charge that passes between its sides, and it wasn't relaxed. Another termination of this face needn't have one. Such a field tilts a slab's levels, and makes its energy depend on its thickness. So its figures are unreliable, and none is given as a value."], "on_the_method": {"known_error": "None applies, since it gives no value."}}, "run_times": {"this_property": ["The learned potential PET-OMat, first guess at the structure, which DFT may not use (8 atoms): 9 s on 4 vCPUs (Intel Xeon).", "The learned potential PET-OMat, screening and relaxations of candidate slabs, 4 runs (at most 128 atoms): from 40 s (1 face) to 3.8 min (9 faces) on 16 vCPUs (AMD EPYC), summing to 6.9 min.", "r²SCAN single point, 11 runs: from 18 s (40 atoms, 12 k-points, cell with vacuum) to 12 min (112 atoms, 32 k-points, cell with vacuum) on 16 vCPUs (Intel Xeon), summing to 34 min.", "r²SCAN single point, 9 runs: from 8 s (8 atoms, 80 k-points) to 34 s (32 atoms, 16 k-points, cell with vacuum) on 4 vCPUs (Intel Xeon), summing to 2.8 min.", "r²SCAN relaxation in a fixed cell, 6 runs (cell with vacuum): from 9 s (32 atoms, 16 k-points, 2 steps) to 56 s (88 atoms, 4 k-points, 5 steps) on 16 vCPUs, summing to 2.5 min.", "r²SCAN single point with band energies, 3 runs (cell with vacuum): from 34 s (32 atoms, 16 k-points, bands at 20 k-points) to 3.5 min (88 atoms, 8 k-points, bands at 22 k-points) on 16 vCPUs (Intel Xeon), summing to 4.8 min.", "r²SCAN single point with band energies, 2 runs (8 atoms, bands at 1 k-point): 7 s (32 k-points) and 7 s (54 k-points) on 4 vCPUs (Intel Xeon).", "HSE06 single point (8 atoms, 32 k-points): 8 s on 16 vCPUs (AMD EPYC).", "HSE06 single point, 3 runs (cell with vacuum): from 31 s (24 atoms, 9 k-points) to 2.5 min (56 atoms, 3 k-points) on 16 vCPUs (Intel Xeon), summing to 3.9 min.", "Together these used 14 vCPU-hours.", "These runs were for 5 cuts of its faces together."]}}